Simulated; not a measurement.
{"series": "Wet etching by HF, with no further water molecules: Si–SiH₃, with H or SiH₃ on the centre", "what_changes": "the number of SiH₃ groups on the centre", "about": "These values are gathered from the members' own records, and the series may have further members that aren't given here. A pair of members is compared in the methods that have both. The methods disagree on it if two put it in opposite orders, each by more than any stated margin, and it's otherwise too close to tell if one is within that margin. Signs are counted likewise. A percentage is null where the mean size is within the margin. Agreement between methods doesn't show that they're right.", "quantities": [{"quantity": "the free-energy barrier at 25 °C, in kJ/mol, as the largest rise from the separate reactants, their complex or an intermediate", "methods_and_checks": ["Each cluster is a free molecule, whose name gives the bond that breaks after a dash, or as atoms 1 and 2 of its SMILES, and one step's rate isn't a film's etch rate. The functionals' values are def2-TZVPD single points by PySCF 2.15.1, in SMD water unless another continuum is named, on B3LYP-D4's structures, which a learned potential proposed, and with B3LYP-D4's vibrations. Any CCSD(T) is Psi4 1.11's DLPNO, with MP2's correction to the basis limit and ωB97M-V's solvation. The separate reactants are the cluster alone, and the etchant with its waters, each at 1 mol/L but for water, which is pure. Every method's barrier is along the path whose top is the lowest found by ωB97M-V, though it may start from a minimum beside that path, and every method's highest free energy is on that same path, which needn't be the lowest by the other methods. These calculations missed their check against measurements. ωB97M-V's barriers are 13 kJ/mol (17%) off on average for molecules in water, and order 49 of 53 clearly different pairs rightly, but its differences are about as far off as the measured ones are large. Against films' etch rates it's 27 kJ/mol (30%) off for Si, Ge and their compounds, and 44 (54%) too low for metals' oxides. It orders only 24 of 35 clear pairs of films rightly, and wrongly makes nitride faster than silica in dilute HF, and Ge slower than Si in H₂O₂."], "members": [{"member": "SiH₃–SiH₃", "note": "Direct.", "ωB97M-V": 186.9, "PBE0-D3(BJ)": 184.6, "r²SCAN-D4": 171.3, "LC-ωPBE-D3(BJ)": 189.6, "CCSD(T)": 200.9, "ωB97M-V in C-PCM": 189.7}, {"member": "SiH₂(SiH₃)–SiH₃", "note": "Direct.", "ωB97M-V": 187.7, "PBE0-D3(BJ)": 188.5, "r²SCAN-D4": 174.6, "LC-ωPBE-D3(BJ)": 191.7, "CCSD(T)": 202.4, "ωB97M-V in C-PCM": 191.1}, {"member": "SiH(SiH₃)₂–SiH₃", "note": "Direct.", "ωB97M-V": 187.6, "PBE0-D3(BJ)": 190.3, "r²SCAN-D4": 176.2, "LC-ωPBE-D3(BJ)": 192.4, "CCSD(T)": 202.8, "ωB97M-V in C-PCM": 191.3}], "agreement": {"margin": 4.0, "all methods": {"on_each_member's_sign": {"agree": 3, "disagree": 0}, "on_each_pair's_order": {"agree": 0, "disagree": 0, "too_close_to_tell": 3}}, "PBE0-D3(BJ) against ωB97M-V": {"on_each_member's_sign": {"agree": 3, "disagree": 0}, "on_each_pair's_order": {"agree": 0, "disagree": 0, "too_close_to_tell": 3}, "mean_difference": 0.4, "mean_absolute_difference_as_percent_of_the_mean_size": 1.0, "mean_absolute_difference_in_changes_between_members_as_percent_of_their_mean_size": null}, "r²SCAN-D4 against ωB97M-V": {"on_each_member's_sign": {"agree": 3, "disagree": 0}, "on_each_pair's_order": {"agree": 0, "disagree": 0, "too_close_to_tell": 3}, "mean_difference": -13.4, "mean_absolute_difference_as_percent_of_the_mean_size": 7.1, "mean_absolute_difference_in_changes_between_members_as_percent_of_their_mean_size": null}, "LC-ωPBE-D3(BJ) against ωB97M-V": {"on_each_member's_sign": {"agree": 3, "disagree": 0}, "on_each_pair's_order": {"agree": 0, "disagree": 0, "too_close_to_tell": 3}, "mean_difference": 3.83, "mean_absolute_difference_as_percent_of_the_mean_size": 2.0, "mean_absolute_difference_in_changes_between_members_as_percent_of_their_mean_size": null}, "CCSD(T) against ωB97M-V": {"on_each_member's_sign": {"agree": 3, "disagree": 0}, "on_each_pair's_order": {"agree": 0, "disagree": 0, "too_close_to_tell": 3}, "mean_difference": 14.6, "mean_absolute_difference_as_percent_of_the_mean_size": 7.8, "mean_absolute_difference_in_changes_between_members_as_percent_of_their_mean_size": null}, "ωB97M-V in C-PCM against ωB97M-V": {"on_each_member's_sign": {"agree": 3, "disagree": 0}, "on_each_pair's_order": {"agree": 0, "disagree": 0, "too_close_to_tell": 3}, "mean_difference": 3.3, "mean_absolute_difference_as_percent_of_the_mean_size": 1.8, "mean_absolute_difference_in_changes_between_members_as_percent_of_their_mean_size": null}}}, {"quantity": "the path's highest free energy above the separate reactants at 25 °C, in kJ/mol", "methods_and_checks": ["Each cluster is a free molecule, whose name gives the bond that breaks after a dash, or as atoms 1 and 2 of its SMILES, and one step's rate isn't a film's etch rate. The functionals' values are def2-TZVPD single points by PySCF 2.15.1, in SMD water unless another continuum is named, on B3LYP-D4's structures, which a learned potential proposed, and with B3LYP-D4's vibrations. Any CCSD(T) is Psi4 1.11's DLPNO, with MP2's correction to the basis limit and ωB97M-V's solvation. The separate reactants are the cluster alone, and the etchant with its waters, each at 1 mol/L but for water, which is pure. Every method's barrier is along the path whose top is the lowest found by ωB97M-V, though it may start from a minimum beside that path, and every method's highest free energy is on that same path, which needn't be the lowest by the other methods. These calculations missed their check against measurements. ωB97M-V's barriers are 13 kJ/mol (17%) off on average for molecules in water, and order 49 of 53 clearly different pairs rightly, but its differences are about as far off as the measured ones are large. Against films' etch rates it's 27 kJ/mol (30%) off for Si, Ge and their compounds, and 44 (54%) too low for metals' oxides. It orders only 24 of 35 clear pairs of films rightly, and wrongly makes nitride faster than silica in dilute HF, and Ge slower than Si in H₂O₂."], "members": [{"member": "SiH₃–SiH₃", "ωB97M-V": 186.9, "PBE0-D3(BJ)": 184.6, "r²SCAN-D4": 171.3, "LC-ωPBE-D3(BJ)": 189.6, "CCSD(T)": 200.9, "ωB97M-V in C-PCM": 189.7}, {"member": "SiH₂(SiH₃)–SiH₃", "ωB97M-V": 187.7, "PBE0-D3(BJ)": 188.5, "r²SCAN-D4": 174.6, "LC-ωPBE-D3(BJ)": 191.7, "CCSD(T)": 202.4, "ωB97M-V in C-PCM": 191.1}, {"member": "SiH(SiH₃)₂–SiH₃", "ωB97M-V": 187.6, "PBE0-D3(BJ)": 190.3, "r²SCAN-D4": 176.2, "LC-ωPBE-D3(BJ)": 192.4, "CCSD(T)": 202.8, "ωB97M-V in C-PCM": 191.3}], "agreement": {"margin": 4.0, "all methods": {"on_each_member's_sign": {"agree": 3, "disagree": 0}, "on_each_pair's_order": {"agree": 0, "disagree": 0, "too_close_to_tell": 3}}, "PBE0-D3(BJ) against ωB97M-V": {"on_each_member's_sign": {"agree": 3, "disagree": 0}, "on_each_pair's_order": {"agree": 0, "disagree": 0, "too_close_to_tell": 3}, "mean_difference": 0.4, "mean_absolute_difference_as_percent_of_the_mean_size": 1.0, "mean_absolute_difference_in_changes_between_members_as_percent_of_their_mean_size": null}, "r²SCAN-D4 against ωB97M-V": {"on_each_member's_sign": {"agree": 3, "disagree": 0}, "on_each_pair's_order": {"agree": 0, "disagree": 0, "too_close_to_tell": 3}, "mean_difference": -13.4, "mean_absolute_difference_as_percent_of_the_mean_size": 7.1, "mean_absolute_difference_in_changes_between_members_as_percent_of_their_mean_size": null}, "LC-ωPBE-D3(BJ) against ωB97M-V": {"on_each_member's_sign": {"agree": 3, "disagree": 0}, "on_each_pair's_order": {"agree": 0, "disagree": 0, "too_close_to_tell": 3}, "mean_difference": 3.83, "mean_absolute_difference_as_percent_of_the_mean_size": 2.0, "mean_absolute_difference_in_changes_between_members_as_percent_of_their_mean_size": null}, "CCSD(T) against ωB97M-V": {"on_each_member's_sign": {"agree": 3, "disagree": 0}, "on_each_pair's_order": {"agree": 0, "disagree": 0, "too_close_to_tell": 3}, "mean_difference": 14.6, "mean_absolute_difference_as_percent_of_the_mean_size": 7.8, "mean_absolute_difference_in_changes_between_members_as_percent_of_their_mean_size": null}, "ωB97M-V in C-PCM against ωB97M-V": {"on_each_member's_sign": {"agree": 3, "disagree": 0}, "on_each_pair's_order": {"agree": 0, "disagree": 0, "too_close_to_tell": 3}, "mean_difference": 3.3, "mean_absolute_difference_as_percent_of_the_mean_size": 1.8, "mean_absolute_difference_in_changes_between_members_as_percent_of_their_mean_size": null}}}, {"quantity": "the free energy of the whole reaction with the neutral reagent, between separate molecules with no explicit water at 25 °C, in kJ/mol", "methods_and_checks": ["Each cluster is a free molecule, whose name gives the bond that breaks after a dash, or as atoms 1 and 2 of its SMILES, and one step's rate isn't a film's etch rate. The functionals' values are def2-TZVPD single points by PySCF 2.15.1, in SMD water unless another continuum is named, on B3LYP-D4's structures, which a learned potential proposed, and with B3LYP-D4's vibrations. Any CCSD(T) is Psi4 1.11's DLPNO, with MP2's correction to the basis limit and ωB97M-V's solvation. The separate reactants are the cluster alone, and the etchant with its waters, each at 1 mol/L but for water, which is pure.", "Against eight measured equilibria, ωB97M-V's net reactions are 28 kJ/mol (109%) too favourable for the four in which HF replaces a borate's OH, and 6 (47%) off on average for the rest.", "Against the NBS tables (Wagman et al., J. Phys. Chem. Ref. Data 11, Suppl. 2, 1982), ωB97M-V in SMD hydrates a lone HF 14 kJ/mol (43%) too weakly, and a water 4 kJ/mol (16%) too strongly, which by itself makes the side with HF too high."], "members": [{"member": "SiH₃–SiH₃", "ωB97M-V": -116.2, "PBE0-D3(BJ)": -93.1, "r²SCAN-D4": -108.8, "LC-ωPBE-D3(BJ)": -101.3, "CCSD(T)": -111.1, "ωB97M-V in C-PCM": -117.5}, {"member": "SiH₂(SiH₃)–SiH₃", "ωB97M-V": -104.9, "PBE0-D3(BJ)": -81.4, "r²SCAN-D4": -97.3, "LC-ωPBE-D3(BJ)": -89.7, "CCSD(T)": -98.3, "ωB97M-V in C-PCM": -106.2}, {"member": "SiH(SiH₃)₂–SiH₃", "ωB97M-V": -92.4, "PBE0-D3(BJ)": -68.5, "r²SCAN-D4": -85.0, "LC-ωPBE-D3(BJ)": -76.4, "CCSD(T)": -84.6, "ωB97M-V in C-PCM": -93.7}], "agreement": {"margin": 4.0, "all methods": {"on_each_member's_sign": {"agree": 3, "disagree": 0}, "on_each_pair's_order": {"agree": 3, "disagree": 0}}, "PBE0-D3(BJ) against ωB97M-V": {"on_each_member's_sign": {"agree": 3, "disagree": 0}, "on_each_pair's_order": {"agree": 3, "disagree": 0}, "mean_difference": 23.5, "mean_absolute_difference_as_percent_of_the_mean_size": 22.5, "mean_absolute_difference_in_changes_between_members_as_percent_of_their_mean_size": 3.4}, "r²SCAN-D4 against ωB97M-V": {"on_each_member's_sign": {"agree": 3, "disagree": 0}, "on_each_pair's_order": {"agree": 3, "disagree": 0}, "mean_difference": 7.47, "mean_absolute_difference_as_percent_of_the_mean_size": 7.1, "mean_absolute_difference_in_changes_between_members_as_percent_of_their_mean_size": 0.8}, "LC-ωPBE-D3(BJ) against ωB97M-V": {"on_each_member's_sign": {"agree": 3, "disagree": 0}, "on_each_pair's_order": {"agree": 3, "disagree": 0}, "mean_difference": 15.4, "mean_absolute_difference_as_percent_of_the_mean_size": 14.7, "mean_absolute_difference_in_changes_between_members_as_percent_of_their_mean_size": 4.6}, "CCSD(T) against ωB97M-V": {"on_each_member's_sign": {"agree": 3, "disagree": 0}, "on_each_pair's_order": {"agree": 3, "disagree": 0}, "mean_difference": 6.5, "mean_absolute_difference_as_percent_of_the_mean_size": 6.2, "mean_absolute_difference_in_changes_between_members_as_percent_of_their_mean_size": 11.3}, "ωB97M-V in C-PCM against ωB97M-V": {"on_each_member's_sign": {"agree": 3, "disagree": 0}, "on_each_pair's_order": {"agree": 3, "disagree": 0}, "mean_difference": -1.3, "mean_absolute_difference_as_percent_of_the_mean_size": 1.2, "mean_absolute_difference_in_changes_between_members_as_percent_of_their_mean_size": 0.0}}}]}